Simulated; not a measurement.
{"formula": "TiNb2Ge2", "space_group": "P4/mbm", "property": "plasma frequency and Fermi velocity", "method": {"name": "r²SCAN", "program": "The DFT code and BoltzTraP2 26.3.1", "known_error": "In our tests on 28 metals, its plasma frequencies missed the measured ones by 13% in the median and were mostly too high, most of all in the magnets Fe and FeSn, at 1.7 and 2.6 times the measured."}, "notes": ["BoltzTraP2 interpolated the bands from 828 irreducible k-points. The sums over the Fermi surface are at 300 K, without spin–orbit coupling. The plasma frequency is Drude's, unscreened. All electrons are taken to have one mean free path λ, which isn't calculated. Correlations that make electrons heavier are left out."], "structure": {"cell": {"a": 6.776, "c": 3.575}, "sites": [["Ti", "2a", 0, 0, 0], ["Nb", "4h", 0.1694, 0.6694, 0.5], ["Ge", "4g", 0.3671, 0.8671, 0]], "relaxed_in": "r²SCAN", "starting_structure": "a calculated one from the Alexandria database"}, "values": {"plasma_frequency_eV": 2.25, "rms_fermi_velocity_1e5_m_per_s": 3.42, "resistivity_times_mean_free_path_1e-16_ohm_m2": 35.4, "lowest_plasma_frequency_eV": 2.11, "highest_plasma_frequency_eV": 2.52, "resistivity_times_mean_free_path_along_best_axis_1e-16_ohm_m2": 28.3, "resistivity_times_mean_free_path_along_worst_axis_1e-16_ohm_m2": 40.4}, "ground_state": {"method": "r²SCAN", "program": "dft", "energy_above_hull_meV_per_atom": 21, "magnetic_order": "none"}, "notes_on_the_results": {"notes": ["The plasma frequency is 2.11 eV in the ab plane and 2.52 along c, with a root mean square of 2.25. On their own k-mesh, these sums have 0.27 states per eV and atom at the Fermi level.", "The resistivity times λ is 40.4 × 10⁻¹⁶ Ω m² in the ab plane and 28.3 along c, with a harmonic mean of 35.4."]}, "run_times": {"this_property": ["r²SCAN single point with band energies (10 atoms, 252 k-points, bands at 60 k-points): 9 s on 4 vCPUs (AMD EPYC).", "r²SCAN single point with band energies, 6 runs (10 atoms, 252 k-points): from 8 s (bands at 138 k-points) to 17 s (bands at 828 k-points) on 16 vCPUs (AMD EPYC), summing to 78 s.", "BoltzTraP2, band interpolation and Boltzmann transport, 4 runs (10 atoms): from 3 s (6 bands, 60 irreducible k-points) to 9 s (7 bands, 828 irreducible k-points) on 4 vCPUs (AMD EPYC), summing to 19 s.", "Together these used 23 vCPU-minutes."]}}